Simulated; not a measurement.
{"formula": "PbBi2Nb2O9", "space_group": "I4/mmm", "property": "band gap under pressure", "method": {"name": "r²SCAN, from cells of slightly less and more volume with the shape and atoms relaxed, at 0 K", "program": "dft", "known_error": "In our tests of r²SCAN on nine mostly stiff crystals without moments, the gap's dE/d ln V was on average 1.0 eV from the measured one and its dE/dP 7 meV per GPa, though a soft crystal's error per GPa can be many times that."}, "notes": ["The slopes leave out spin–orbit coupling, which can change them.", "The remaining notes are on the crystal's structure and ground state.", "A real form can lie above another if it is made at high pressure or temperature. DFT can also misrank two forms, as r²SCAN puts rutile above anatase, and hcp Co above bcc.", "The gap in r²SCAN is typically 20 to 30% too narrow, by our tests."], "caution": "Some of these results are doubtful; see the notes after them.", "structure": {"cell": {"a": 3.917, "c": 24.678}, "sites": [["Pb", "2a", 0, 0, 0], ["Bi", "4e", 0, 0, 0.2007], ["Nb", "4e", 0, 0, 0.4119], ["O", "2b", 0, 0, 0.5], ["O", "4d", 0, 0.5, 0.25], ["O", "4e", 0, 0, 0.3363], ["O", "8g", 0, 0.5, 0.0803]], "relaxed_in": "r²SCAN", "starting_structure": "a calculated one from the Materials Project"}, "values": {"gap_slope_with_pressure_meV_per_GPa": 3.9, "gap_slope_with_log_volume_eV": -0.49, "least_direct_gap_slope_with_log_volume_eV": null, "hydrostatic_bulk_modulus_GPa": 125}, "ground_state": {"method": "r²SCAN", "program": "dft", "energy_above_hull_meV_per_atom": 29, "band_gap_eV": 1.65, "band_gap_with_spin_orbit_eV": 1.65, "magnetic_order": "none"}, "notes_on_the_results": {"notes": ["With 2% less and more volume (steps of 0.02 in ln V), and the shape and atoms relaxed, the pressure changes by +2.60 and −2.40 GPa, which is a bulk modulus of 125 GPa. Each 1% of volume changes a by 0.15% and c by 0.69%.", "The r²SCAN gap changes by +8 meV when squeezed and by −12 meV when stretched, so dE/d ln V is −0.49 eV and dE/dP is 3.9 meV per GPa.", "The least direct gap changes by −85 meV when squeezed and by +10 meV when stretched. Those make no single slope. The squeezed side alone gives a dE/d ln V of 4.27 eV and the stretched side 0.52, and neither counts as a result.", "Its elastic constants didn't settle whether the structure is mechanically stable, and these results are for it with its symmetry kept.", "A slope of under 1 eV in the volume is within the method's error, so even its sign is unsure.", "The remaining notes are on the crystal's structure and ground state.", "Another structure of this formula, one from the Materials Project in space group Cmc2_1, lies 29 meV per atom below the crystal."]}, "run_times": {"this_property": ["r²SCAN relaxation in a fixed cell, 5 runs (14 atoms, 200 k-points): from 6 s (1 step) to 14 s (6 steps) on 16 vCPUs (AMD EPYC), summing to 52 s.", "r²SCAN single point with band energies, 3 runs (14 atoms, 49 k-points, bands at 30 k-points): 8 to 9 s each on 4 vCPUs (AMD EPYC), summing to 26 s.", "Together these used 16 vCPU-minutes."]}}